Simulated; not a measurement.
{"formula": "ZrCo4Au", "space_group": "F-43m", "property": "optical response and colour of a metal", "method": {"name": "r²SCAN", "program": "dft", "known_error": "In our tests on 21 metals, its reflectance near 633 nm missed the measured one by 4 percentage points in the median, but by 19 to 28 in copper, TiN and AuAl₂, and in an earlier test by 38 in VN."}, "notes": ["The spectrum is that of independent particles, without local fields or spin–orbit coupling. The free electrons' damping isn't calculated, but taken as 0.1 eV. The transitions between bands are smeared by 0.1 eV, and their lifetimes, which would smooth peaks and dips, are left out.", "A reflectance is a flat surface's at normal incidence, and the colour is that of its mirror reflection in daylight. They and ε are means over polarisations. The film is free-standing and has that mean ε, and the sunlight is AM1.5G. The sphere is far smaller than the wavelength, and a value for a range is a mean over photon energy.", "These are the figures of the magnetic order that is given, and can change much with that order. The plasma energy and colour can be far off if the moments are false.", "The lowest plasmon is taken as the first energy at which ε₁ rises through zero with an ε₂ under 2, or under 5 if that zero is sharp.", "The remaining notes are on the crystal's structure and ground state.", "r²SCAN puts the magnetic metals Cr, Fe and Co too low in energy beside many of their compounds, so one that has been made can seem unstable, most of all where that element is among its competing phases.", "r²SCAN can give a metal moments that are too large, or that the real one lacks, and can choose the wrong order."], "values": {"unscreened_plasma_energy_of_free_electrons_eV": 3.73, "lowest_plasmon_eV": null, "interband_onset_eV": null, "reflectance_percent": {"450 nm": 53, "550 nm": 53, "633 nm": 57, "650 nm": 57}, "permittivity_at_633_nm": {"ε1": -1.9, "ε2": 22}, "interband_ε2": {"0.5 eV": 75, "0.75 eV": 63, "1 eV": 54, "1.25 eV": 35, "1.5 eV": 31, "2 eV": 22, "3 eV": 17, "5 eV": 9.5}, "plasmonic_quality_−ε1/ε2_at_633_nm": 0.09, "colour_CIELAB": {"L*": 79, "a*": 2, "b*": 1, "C*": 2}, "sunlight_absorbed_by_an_opaque_piece_percent": 38, "daylight_through_a_10_nm_film_percent": 22, "absorption_of_a_small_sphere_in_water_um2_per_um3": {"400 to 700 nm": 14, "700 to 1350 nm": 4.4}, "mean_interband_ε2_from_800_to_2500_nm": 50}, "structure": {"cell": {"a": 6.857}, "sites": [["Zr", "4a", 0, 0, 0], ["Co", "16e", 0.6258, 0.6258, 0.6258], ["Au", "4c", 0.25, 0.25, 0.25]], "relaxed_in": "r²SCAN", "starting_structure": "a calculated one from the Alexandria database"}, "ground_state": {"method": "r²SCAN", "program": "dft", "energy_above_hull_meV_per_atom": 46, "magnetic_order": "ferromagnetic"}, "notes_on_the_results": {"notes": ["The mean ε₁ first rises through zero at 2.28 eV, but with an ε₂ of 19 that is too damped to count as a plasmon. The mean ε has no plasmon up to 24 eV.", "The mean ε₂ of the transitions between bands is already over 1 at 0.3 eV, the lowest energy that is looked at, so no onset is given.", "The absorption of a small sphere of it in water has no strong, clear peak between 0.5 and 5 eV, but rises to 56 μm² per μm³ by 5 eV. The sphere's plasmon needs ε₁ near −3.5 and a small ε₂."]}, "run_times": {"this_property": ["r²SCAN single point with independent-particle optics (6 atoms, 10×10×10 k-mesh, 105 bands, k·p interpolation between the k-points, spin-polarised): 73 s on 4 vCPUs (AMD EPYC)."]}}